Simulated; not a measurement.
{"property": "capture of carriers at a defect's level", "host": "monoclinic HfO₂", "formula": "HfO2", "space_group": "P2_1/c", "defect": "In on a site of Hf next to Ta on a site of Hf", "symbol": "In_Hf–Ta_Hf", "level": "(-1/-2)", "series": ["Capture at the levels of In_Hf–Ta_Hf in monoclinic HfO₂", "Capture at the (-1/-2) level of In_Hf in monoclinic HfO₂, alone and with a neighbouring defect", "Capture at the (-1/-2) level of Ta_Hf in monoclinic HfO₂, alone and with a neighbouring defect"], "method": "Every value is calculated by DFT, and not measured, in our plane-wave PAW DFT code. Each is under its method's name: the screened hybrid HSE06; DD-r²SCAN, which is r²SCAN with a share of 1/ε∞ = 0.22 of unscreened exact exchange; the middle-range hybrid HISS; or plain r²SCAN, whose gap is too narrow. The cell has 144 sites, on r²SCAN's lattice, with one mean-value k-point and smooth cutoffs centred on 510 eV (HSE06 and HISS) and 540 eV (DD-r²SCAN and r²SCAN). Each charge's start came from a search of many sites, shapes and spins in r²SCAN and HSE06, on an earlier build. HSE06 relaxed those starts. To find two states that a downhill path joins, one charge's structure is then given the other charge and relaxed. Each method relaxed both states at those spins, and followed each along the line through the minima, with closed shells kept unpolarised. Lower electronic states were searched for at both minima's structures, and not at the other points. The points take a looser SCF tolerance than the default, which moved a test's energy by under 0.2 meV. Where the carrier leaves its orbital on the defect, the difference of the two curves is extended as a straight line. Levels have Kumagai and Oba's correction (Phys. Rev. B 89, 195205), and count from that method's own band edges. The ions beyond the cell are added, as a second vibration that a point charge displaces, to the relaxation energies, Huang–Rhys factors, light, barriers and cross-sections. Cross-sections follow Alkauskas, Yan and Van de Walle (Phys. Rev. B 90, 075202), on each method's anharmonic curves. All take HSE06's electron–phonon coupling with the bands within 26 meV of the edge, uncorrected for the cell's charge, and a point charge's Sommerfeld factor at HSE06's harmonic mean mass. That analysis is by our own code. There is no spin–orbit coupling, dispersion term, vibrational entropy or narrowing of the gap by vibrations.", "lab_check": {"result": "This kind missed most of the marks that were set before it was compared with measurements. Only its levels passed. The figures are HSE06's, mostly for Si, Ge and GaN, and no gate oxide or silicon nitride was checked.", "levels": "Passed in HSE06 and DD-r²SCAN, and missed in the other two. 55 of 57 were found, and missed by 0.13 eV on average (10% of the gap), and by up to 0.67. DD-r²SCAN's missed by 0.13, HISS's by 0.18 and r²SCAN's by 0.28. Differences within a host missed by 0.14 eV, which is 90% of their mean size, though those over 0.2 eV had the right sign in 93% of pairs. The only three in oxides (Ga₂O₃ and ZnO) were all about 0.4 eV too shallow (34 to 71% of their depth). HSE06's gaps of GaN and AlN are 8% too narrow, and the other hybrids' 5 to 16% too wide. Oxides' gaps may be further off.", "relaxation_energies": "Missed. 20 were too large by 0.17 eV on average (53% of the measured mean), as an offset and not a factor, and the other hybrids' were larger still. In GaN about 0.07 eV of that comes from how the measured ones are defined. Changes within a host were good to 28%, and those over 0.1 eV had the right sign in 96% of pairs. Ten phonon energies were 37% too low, largely as they leave out the ions beyond the cell.", "light": "Missed. All 16 energies were too low, by 0.45 eV on average (17%; DD-r²SCAN's missed by 12% and HISS's by 11%) and by up to 1.3 in ZnO, though changes over 0.2 eV within a host all had the right sign. Ten widths in GaN were within 11% on average, but their order was unreliable.", "cross_sections": "Missed badly. 30 of 44 got a value. The 16 that release under three times their relaxation energy were off by a median factor of 10, and by up to 10⁵. The other 14 were off by a median factor of about 6,000, and by up to 10¹⁰ or more, nearly all too low, as were all 7 at attractive centres.", "barriers": "Missed. The cross-sections' own had a value for only 11, which missed by 0.02 eV on average, or as much as their size. Of the 16 classical barriers on the curves, 8 were under 0.1 eV, and the rest were 0.12 to 2.3 eV. So a high barrier or a small cross-section here doesn't show that the real capture is slow."}, "known_error": "A random sample, of 69 levels of 25 defects, was repeated in HSE06 in a cell about twice as large, at one k-point. In gaps over 2 eV the levels moved by 0.3% of the gap on average, the relaxation energies by 1.5% of their mean and the barriers by 5% of theirs. In narrower gaps those were 1.3%, 7% and 27%, the last mostly in a few cases. Cross-sections typically moved under twofold, but at worst by over 10⁵ (in Ge). By the later, fuller set of those repeats, about one in nine distances between the minima, and one in seven Huang–Rhys factors, moved by 10% or more. Searching 26 crossings in all coordinates changed their barriers by about 20% of their mean, and lowered 5 by over 0.1 eV. In a small cell, VASP's HSE06 repeated 172 sums of the two relaxation energies to 0.3% of their mean in the wider gaps, and to 0.5% in the narrower. In one more it ended in another electronic state, and was 55% higher. A barrier that rests on an extended curve is rough. Searching 61 defects again, with three times the random moves, found a lower state at 7 of their 183 stable charges (4%).", "definitions": "Q is the mass-weighted distance along the straight line from the higher charge's minimum (x = 0) to the lower's (x = 1). A charge's relaxation energy is its energy at the other's structure above its own minimum. Its phonon energy is from the cell's curvature along Q about that minimum, and its Huang–Rhys factor counts the phonons in its relaxation. A barrier on the curves is the least classical energy at which the two states meet, with the carrier at its band's edge. Tunnelling or a crossing off the line can make a real activation energy far lower, and a repulsive centre's field adds to it. Marcus's is (released − λ)²/4λ, for the mean relaxation energy λ, where the two are within twofold. A capture is inverted if it releases more than the final charge's relaxation energy. Light's energies are vertical ones, between the level and that band's edge. They're given where they lie in the gap and both charges keep the carrier on the defect, and don't show that it glows. A width is at half height, for a Gaussian. It takes one vibration along the line for all those in the cell, and so is narrower than they would give wherever soft and stiff ones both take part. A cross-section is for direct capture by many phonons alone, into one final structure, and is the coefficient over √(3kT/m), with the density-of-states mass. It leaves out capture through excited or hydrogen-like states, other vibrations, Auger capture and light, so a real one can be far larger. The carrier is taken to be in its band, though many oxides trap holes by themselves. A host's atom between the sites, with an empty site beside it, has sometimes just swung aside by about 1 Å, with its bonds whole. A small v is a vacancy.", "notes_with_values_in_HSE06_unless_they_name_another_method": ["In this host HSE06 traps a hole with no defect, about 0.11 eV from its band's edge. So a defect binds one only by as much as its level is deeper than that.", "Some of these results are doubtful; see the notes after them."], "band_gap_eV": {"HSE06": 5.72, "DD-r²SCAN": 6.58, "HISS": 6.58, "r²SCAN": 4.59}, "level_above_valence_band_eV": {"HSE06": 5.41, "DD-r²SCAN": 5.83, "HISS": 6.09, "r²SCAN": 4.54}, "distance_between_the_minima_u½Å": {"HSE06": 1.57, "DD-r²SCAN": 1.54, "HISS": 1.52, "r²SCAN": 1.47}, "longest_move_of_an_atom_Å": {"HSE06": 0.11, "DD-r²SCAN": 0.11, "HISS": 0.11, "r²SCAN": 0.1}, "part_of_each_relaxation_energy_from_ions_beyond_the_cell_eV": 0.28, "states": [{"charge": -1, "net_spin_μB": 1, "structure_in_HSE06": "One Ta lies on a 7-fold site of Hf, with 7 O at 2.01 to 2.22 Å. One In lies on a 7-fold site of Hf, with 7 O at 2.11 to 2.41 Å. Those two atoms are 3.27 Å apart.", "relaxation_energy_eV": {"HSE06": 0.82, "DD-r²SCAN": 0.88, "HISS": 0.93, "r²SCAN": 0.71}, "phonon_energy_meV": {"HSE06": 43, "DD-r²SCAN": 47, "HISS": 49, "r²SCAN": 41}, "Huang_Rhys_factor": {"HSE06": 16.0, "DD-r²SCAN": 16.0, "HISS": 17.0, "r²SCAN": 14.0}}, {"charge": -2, "net_spin_μB": 2, "structure_in_HSE06": "One Ta lies on a 7-fold site of Hf, with 7 O at 2.07 to 2.25 Å. One In lies on a 7-fold site of Hf, with 7 O at 2.09 to 2.44 Å. Those two atoms are 3.29 Å apart.", "relaxation_is_a_rough_one_from_an_extended_curve_in": "r²SCAN", "relaxation_energy_eV": {"HSE06": 0.71, "DD-r²SCAN": 0.81, "HISS": 0.85, "r²SCAN": 0.57}, "phonon_energy_meV": {"HSE06": 40, "DD-r²SCAN": 44, "HISS": 47, "r²SCAN": 36}, "Huang_Rhys_factor": {"HSE06": 14.0, "DD-r²SCAN": 15.0, "HISS": 16.0, "r²SCAN": 11.0}}], "electron_capture": {"reaction": "In_Hf–Ta_Hf(-1) + e⁻ → In_Hf–Ta_Hf(-2)", "centre": "repulsive", "energy_released_eV": {"HSE06": 0.31, "DD-r²SCAN": 0.75, "HISS": 0.48, "r²SCAN": 0.04}, "barrier_on_the_curves_eV": {"HSE06": 0.07, "DD-r²SCAN": 0.0, "HISS": 0.05, "r²SCAN": 0.14}, "Marcus's_barrier_eV": {"HSE06": 0.07, "DD-r²SCAN": 0.0, "HISS": 0.05, "r²SCAN": 0.14}, "absorbed_light_that_frees_the_carrier_eV": {"HSE06": 1.13, "DD-r²SCAN": 1.64, "HISS": 1.41, "r²SCAN": 0.75}, "direct_multiphonon_cross_section_at_300_K_cm²": {"HSE06": 1.4e-17, "DD-r²SCAN": 1.4e-16, "HISS": 2.7e-17, "r²SCAN": 7e-19}, "its_range_among_the_hybrids_in_decades": 1.0, "in_HSE06": {"coupling_eV_per_u½Å": 0.048, "coupling_taken_at": "In_Hf–Ta_Hf(-2)", "Sommerfeld_factor_at_300_K": 0.009, "coefficient_at_300_K_cm³_per_s": 1.4e-10, "cross_section_cm²": {"150 K": 2.5e-18, "450 K": 3.6e-17}, "its_activation_energy_near_300_K_eV": 0.06}}, "hole_capture": {"reaction": "In_Hf–Ta_Hf(-2) + h⁺ → In_Hf–Ta_Hf(-1)", "centre": "attractive", "energy_released_eV": {"HSE06": 5.41, "DD-r²SCAN": 5.83, "HISS": 6.09, "r²SCAN": 4.54}, "barrier_rests_on_an_extended_curve_in": "HSE06, DD-r²SCAN, HISS and r²SCAN", "barrier_on_the_curves_eV": {"HSE06": "over 2.5", "DD-r²SCAN": "over 2.5", "HISS": "over 2.5", "r²SCAN": "over 2.5"}, "Marcus's_barrier_eV": {"HSE06": "over 2.5", "DD-r²SCAN": "over 2.5", "HISS": "over 2.5", "r²SCAN": "over 2.5"}, "emitted_light_eV": {"HSE06": 4.59, "DD-r²SCAN": 4.94, "HISS": 5.17, "r²SCAN": 3.84}, "its_width_at_0_K_eV": {"HSE06": 0.51, "DD-r²SCAN": 0.53, "HISS": 0.55, "r²SCAN": 0.49}, "doubts_on_the_cross_section": "In HSE06 the capture releases over three times its relaxation energy, where one vibration gives far too little, and other routes usually take over. An attractive centre often captures much faster through its hydrogen-like states.", "direct_multiphonon_cross_section_at_300_K_cm²": {"HSE06": "under 1e-24", "DD-r²SCAN": "under 1e-24", "HISS": "under 1e-24", "r²SCAN": "under 1e-24"}, "in_HSE06": {"coupling_eV_per_u½Å": 0.035, "coupling_taken_at": "In_Hf–Ta_Hf(-1)", "Sommerfeld_factor_at_300_K": 30.0}}, "agreement_between_methods": {"the_level_lies": {"in the gap's upper half": "HSE06, DD-r²SCAN, HISS and r²SCAN"}, "the_lower_barrier_on_the_curves_is": {"the electron's": "HSE06, DD-r²SCAN, HISS and r²SCAN"}, "the_electron's_capture_is": {"not inverted": "HSE06, DD-r²SCAN, HISS and r²SCAN"}, "the_hole's_capture_is": {"inverted": "HSE06, DD-r²SCAN, HISS and r²SCAN"}, "range_of_λ_among_the_hybrids_as_percent_of_its_mean": 15}, "atoms_in_HSE06": {"orbital_that_takes_the_carrier": "By Löwdin's projections at x = 0.5 and one k-point, which can make like atoms differ, it has 63% on Ta1 (mostly d), and 3% on the half of the atoms that is furthest from the defect.", "bonds_and_near_distances_that_change_most_Å_from_-1_to_-2": ["O2–Ta1 2.018 → 2.116", "Hf3–O2 2.076 → 2.004", "O1–Ta1 2.010 → 2.072", "O6–Ta1 2.172 → 2.234", "O6–Hf2 2.205 → 2.144", "O8–Hf1 2.246 → 2.185"], "columns": "atom | place at x = 0, in Å from the defect's middle | move to x = 1, in Å | moments at x = 0 and 1, in μB | Bader charges likewise", "nearest_atoms": ["Ta1 | 1.22 -0.20 1.07 | 0.06 0.00 0.01 | 0.70 1.28 | 2.68 2.28", "In1 | -1.22 0.20 -1.07 | 0.02 -0.01 0.02 | 0.01 0.01 | 2.04 2.04", "O1 | -0.42 0.94 0.88 | -0.04 -0.03 0.01 | 0.02 0.03 | -1.32 -1.33", "O2 | 0.05 -1.67 1.81 | -0.03 -0.06 0.01 | 0.02 0.05 | -1.34 -1.35", "O3 | 0.58 -0.84 -0.75 | -0.01 -0.04 -0.01 | 0.01 0.03 | -1.32 -1.33", "O4 | -0.09 1.80 -1.84 | 0.00 0.00 0.00 | 0.00 0.00 | -1.34 -1.34", "O5 | 1.82 1.30 2.50 | 0.03 0.04 0.04 | 0.03 0.05 | -1.40 -1.41", "O6 | 2.83 -1.30 0.10 | 0.09 -0.02 -0.06 | 0.02 0.04 | -1.40 -1.41", "O7 | -1.94 -1.24 -2.54 | 0.00 0.00 0.00 | 0.00 0.00 | -1.38 -1.39", "O8 | 2.33 -1.22 2.70 | 0.07 -0.03 0.02 | 0.02 0.05 | -1.40 -1.42", "O9 | 2.28 1.35 -0.12 | 0.02 0.04 0.00 | 0.02 0.03 | -1.40 -1.41", "O10 | -2.84 1.38 -0.08 | -0.02 -0.01 -0.01 | 0.00 0.00 | -1.40 -1.40", "O11 | -2.38 -1.35 0.13 | -0.01 -0.01 0.00 | 0.00 0.00 | -1.39 -1.39", "O12 | -2.45 1.34 -2.80 | 0.00 0.00 0.00 | 0.00 0.00 | -1.40 -1.40", "Hf1 | 3.43 -2.77 1.51 | -0.03 0.02 -0.01 | 0.01 0.06 | 2.77 2.74", "Hf2 | 3.85 0.24 -1.09 | -0.01 0.00 0.00 | 0.01 0.03 | 2.77 2.76", "Hf3 | -1.68 -2.77 1.52 | 0.02 0.00 0.01 | 0.01 0.03 | 2.77 2.74"]}, "curves_in_HSE06": {"columns": "x | Q in u½Å | the cell's energy in eV above its own minimum, of In_Hf–Ta_Hf(-1) | of In_Hf–Ta_Hf(-2). Brackets mark a point that the curve leaves out, as one charge's electrons are changing their state there or before it, and a dash one that wasn't obtained.", "points": ["-2.29 | -3.59 | 2.406 | –", "-1.61 | -2.51 | 1.371 | –", "-1.05 | -1.64 | 0.598 | –", "-0.51 | -0.80 | 0.141 | (0.733)", "0.00 | 0.00 | 0.000 | 0.428", "0.25 | 0.39 | 0.034 | 0.252", "0.50 | 0.78 | 0.135 | 0.115", "0.75 | 1.17 | 0.302 | 0.029", "1.00 | 1.57 | 0.535 | 0.000", "1.55 | 2.42 | 1.265 | 0.146", "2.11 | 3.30 | (2.308) | 0.604", "2.68 | 4.19 | (3.669) | 1.402", "3.27 | 5.13 | – | 2.600"]}, "repeats": {"HSE06_in_96_sites_at_one_k_point": {"level_above_valence_band_eV": 5.4, "distance_u½Å": 1.52, "relaxation_energies_eV": [0.81, 0.72], "barriers_eV": {"electron": 0.06, "hole": "over 2.5"}, "sum_of_that_cell's_own_two_relaxation_energies_at_those_structures_eV": {"HSE06 in our DFT code": 0.884, "HSE06 in VASP 6.6.1, at 600 eV": 0.88, "the RPA on HSE06's orbitals, in our DFT code, for which one k-point is rough, above all in a narrow gap": 0.896}}, "HSE06_in_288_sites_at_one_k_point": {"level_above_valence_band_eV": 5.42, "distance_u½Å": 1.66, "relaxation_energies_eV": [0.81, 0.68], "barriers_eV": {"electron": 0.07, "hole": "over 2.5"}, "cross_sections_at_300_K_cm²": {"electron": 1.1e-17, "hole": "under 1e-24"}}}, "host_crystal": {"primitive_cell_Å": ["5.1136 0.0000 -0.0068", "0.0000 5.1816 0.0000", "-0.8647 0.0000 5.2237"], "supercell_matrix": [[-1, 2, -1], [1, 2, 1], [2, -1, -1]], "nearest_image_Å": 12.4, "means_over_directions_in_r²SCAN": {"optical_permittivity": 4.55, "static_permittivity": 17.6, "mean_longitudinal_optical_phonon_meV": 83}, "masses_of_one_band_and_valley_in_HSE06": {"electron": {"density_of_states": 1.6, "harmonic_mean": 1.3}, "hole": {"density_of_states": 3.1, "harmonic_mean": 2.7}}}, "notes_on_the_results": {"notes_with_values_in_HSE06_unless_they_name_another_method": ["In the search for starts this pair at -2 lay above its separated parts at every Fermi level, so there it isn't bound, and would last only while they can't move."]}, "run_times": ["HSE06 relaxation and search for lower electronic states in our DFT code, 3 runs (144 atoms): 47 to 55 s each on one H100.", "HSE06 in our DFT code: both charges' relaxations, the points of both curves, and the searches for lower electronic states, 3 runs (96 to 288 atoms): 208 to 1,340 s each on one H100.", "HSE06 relaxation of the perfect supercell, and band edges in the primitive cell, in our DFT code, 3 runs (96 to 288 atoms): 12 to 42 s each on one H200.", "HSE06 electron–phonon couplings with the band edges in our DFT code, 2 runs (144 to 288 atoms): 254 to 1,015 s each on one H100.", "DD-r²SCAN in our DFT code: both charges' relaxations, the points of both curves, and the searches for lower electronic states (144 atoms): 411 s on one H100.", "DD-r²SCAN relaxation of the perfect supercell, and band edges in the primitive cell, in our DFT code (144 atoms): 17 s on one H200.", "HISS in our DFT code: both charges' relaxations, the points of both curves, and the searches for lower electronic states (144 atoms): 452 s on one H100.", "HISS relaxation of the perfect supercell, and band edges in the primitive cell, in our DFT code (144 atoms): 49 s on one H200.", "r²SCAN in our DFT code: both charges' relaxations, the points of both curves, and the searches for lower electronic states (144 atoms): 1,659 s on 32 vCPUs (AMD EPYC 9755).", "r²SCAN relaxation of the perfect supercell, and band edges in the primitive cell, in our DFT code (144 atoms): 20 s on 32 vCPUs (AMD EPYC).", "two points in the RPA on HSE06's orbitals in our DFT code, in the small cell, 2 runs (96 atoms): 2,052 to 2,086 s each on one H100."]}